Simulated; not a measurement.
{"formula": "Gd3Ni6Si2", "space_group": "Im-3m", "property": "electric field gradients and quadrupole couplings", "method": {"name": "r²SCAN", "program": "our DFT code", "known_error": "In our tests on 74 crystals, none a known magnet or with a U, 83 quadrupole couplings lay typically 10% from the measured ones, but small ones can be far off, and in four salts with nearly degenerate d orbitals Fe's Mössbauer splittings were mostly 1.6 to 3 times too large."}, "notes": ["The gradients are for atoms at rest. Vzz is the tensor's principal value of largest size. A coupling is the size of eQVzz/h, for the isotope's tabulated quadrupole moment Q (Stone, IAEA, INDC(NDS)-0833, 2021).", "Spin–orbit coupling is left out, which can move the gradients at and beside Gd. In our tests it moved some heavy elements' by next to nothing, and Bi's in Bi₂Se₃ by over half.", "The gradient at Ni is less sure than the known error says. In our repeats of gradients over 0.3 × 10²¹ V/m² that passed our other checks, our DFT code's and VASP's sizes differed by over a quarter at 17 of 48 sites of Ni and 12 of 44 of Ir, against 4% of all others.", "The gradient at Gd is less sure than the known error says: in our tests on three metals, Gd's was 0.4 to 1.6 times the measured one.", "The remaining notes are on the crystal's structure and ground state.", "r²SCAN can choose the wrong magnetic order in a metal."], "caution": "Some of these results are doubtful; see the notes after them.", "values": {"sites": {"Gd": {"Vzz_1e21_V_per_m2": 16.3, "asymmetry": 0.01, "Vzz_axis": "along ⟨100⟩", "isotope": "155Gd", "quadrupole_coupling_size_MHz": 502, "highest_NQR_line_MHz": 251}, "Ni": {"Vzz_1e21_V_per_m2": 1.77, "asymmetry": 0.23, "isotope": "61Ni", "quadrupole_coupling_size_MHz": 6.92, "highest_NQR_line_MHz": 3.49}, "Si": {"Vzz_1e21_V_per_m2": -1.32, "asymmetry": 0.0}}}, "structure": {"cell": {"a": 8.763}, "sites": [["Gd", "12e", 0.2865, 0, 0], ["Ni", "24h", 0, 0.3299, 0.3299], ["Si", "8c", 0.25, 0.25, 0.25]], "relaxed_in": "r²SCAN", "starting_structure": "a calculated one from the Materials Project"}, "ground_state": {"method": "r²SCAN", "program": "our DFT code", "energy_above_hull_meV_per_atom": 0, "magnetic_order": "antiferromagnetic"}, "notes_on_the_results": {"notes": ["Among the atoms of Gd, Vzz lies along 3 different directions.", "At Ni and Si, a coarser mesh of k-points may change the gradient by up to a quarter, or by 0.04 × 10²¹ V/m² where it is small.", "The gradients are those of the magnetic state, whose order, uneven filling of the orbitals or slight distortion can give a site a gradient or an asymmetry that the structure's symmetry forbids. Where it makes a site's atoms differ, the largest is given. Vzz runs from +1.70 to +1.77 at Ni and from −1.32 to −0.97 at Si. An NQR line leaves out the hyperfine field of that order, which would split it."]}, "run_times": {"this_property": ["Our DFT code, r²SCAN single point with electric field gradients, 2 runs (44 atoms, spin-polarised): 1.8 min (108 k-points) and 2.4 min (175 k-points) on 16 vCPUs (AMD EPYC)."]}}